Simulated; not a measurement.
{"formula": "Y2Rh3IrSi4", "space_group": "P-4m2", "property": "optical response and colour of a metal", "method": {"name": "r²SCAN", "program": "dft", "known_error": "In our tests on 21 metals, its reflectance near 633 nm missed the measured one by 4 percentage points in the median, but by 19 to 28 in copper, TiN and AuAl₂, and in an earlier test by 38 in VN."}, "notes": ["The spectrum is that of independent particles, without local fields or spin–orbit coupling. The free electrons' damping isn't calculated, but taken as 0.1 eV. The transitions between bands are smeared by 0.1 eV, and their lifetimes, which would smooth peaks and dips, are left out.", "A reflectance is a flat surface's at normal incidence, and the colour is that of its mirror reflection in daylight. They and ε are means over polarisations. The film is free-standing and has that mean ε, and the sunlight is AM1.5G. The sphere is far smaller than the wavelength, and a value for a range is a mean over photon energy.", "The lowest plasmon is taken as the first energy at which ε₁ rises through zero with an ε₂ under 2, or under 5 if that zero is sharp. The strongest peak of energy loss can lie far higher. Over 8 eV ε₁ often grazes zero, so the plasmon can be many eV wide, and another zero could have counted. Its energy hasn't been tested against measurement."], "values": {"unscreened_plasma_energy_of_free_electrons_eV": 4.27, "least_unscreened_plasma_energy_over_polarisations_eV": 2.85, "polarisation_of_plasmon_and_onset": "across c", "lowest_plasmon_eV": 19.02, "interband_onset_eV": null, "reflectance_percent": {"450 nm": 44, "550 nm": 48, "633 nm": 48, "650 nm": 49}, "permittivity_at_633_nm": {"ε1": 0.03, "ε2": 13}, "interband_ε2": {"0.5 eV": 58, "0.75 eV": 48, "1 eV": 35, "1.25 eV": 22, "1.5 eV": 17, "2 eV": 13, "3 eV": 9.7, "5 eV": 7.6}, "colour_CIELAB": {"L*": 75, "a*": -2, "b*": 3, "C*": 4}, "sunlight_absorbed_by_an_opaque_piece_percent": 43, "daylight_through_a_10_nm_film_percent": 31, "width_of_hyperbolic_range_eV": 0.0, "absorption_of_a_small_sphere_in_water_um2_per_um3": {"400 to 700 nm": 20, "700 to 1350 nm": 6.9}, "mean_interband_ε2_from_800_to_2500_nm": 35}, "structure": {"cell": {"a": 4.099, "c": 9.774}, "sites": [["Y", "2g", 0, 0.5, 0.2553], ["Rh", "1a", 0, 0, 0], ["Rh", "2g", 0, 0.5, 0.6273], ["Ir", "1b", 0.5, 0.5, 0], ["Si", "1c", 0.5, 0.5, 0.5], ["Si", "1d", 0, 0, 0.5], ["Si", "2g", 0, 0.5, 0.8697]], "relaxed_in": "r²SCAN", "starting_structure": "a calculated one from the Alexandria database"}, "ground_state": {"method": "r²SCAN", "program": "dft", "energy_above_hull_meV_per_atom": 64, "magnetic_order": "none"}, "notes_on_the_results": {"notes": ["The free electrons' plasma energy is 4.27 eV (4.8 across c and 2.9 along c). The plasmon is given for light polarised across c, where the crystal conducts best. That polarisation's ε₁ first rises through zero at 1.77 eV, but with an ε₂ of 13 that is too damped to count as a plasmon. The lowest zero that is sharp, or has little loss, is the plasmon at 19.02 eV.", "For light polarised across c, the ε₂ of the transitions between bands is already over 1 at 0.3 eV, the lowest energy that is looked at, so no onset is given. A clear window, in which it stays under 1 just above the plasmon, is looked for only where the plasmon lies under 5 eV.", "At 633 nm, by axis, ε is 2.6 + 13i across c and −5.1 + 11i along c. Depending on the polarisation, it reflects 44% across c and 56% along c, a contrast of 12 points.", "The absorption of a small sphere of it in water has no strong, clear peak between 0.5 and 5 eV, but rises to 47 μm² per μm³ by 5 eV. The sphere's plasmon needs ε₁ near −3.5 and a small ε₂.", "From 2.62 eV to 3.55 eV, ε₁ is negative for one polarisation and positive for another, and that is the widest of several such stretches. But to count as hyperbolic it has to be larger in size than ε₂ in both, and no such range is 0.05 eV wide. Within that stretch it comes nearest at 2.96 eV, where ε is −1.8 + 11i across c and 1.9 + 8.7i along c.", "The remaining notes are on the crystal's structure and ground state.", "Another structure of this formula, one built by analogy with a form of La₂Rh₃IrGe₄, in space group P-4m2 too but with its atoms arranged differently, lies 64 meV per atom below the crystal."]}, "run_times": {"this_property": ["r²SCAN single point with independent-particle optics (10 atoms, 384 k-points, 192-point k-mesh for the optics, 136 bands, k·p interpolation between the k-points): 2.9 min on 4 vCPUs (Intel Xeon)."]}}